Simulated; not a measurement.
{"subject": "α-Ga₂O₃ with Ge on 6.25% of the Ga sites (2.6×10²¹ cm⁻³)", "series": ["Dopants on 6.25% of the Ga sites of α-Ga₂O₃ (2.6×10²¹ cm⁻³)", "Ge on Ga in α-Ga₂O₃"], "host": {"name": "α-Ga₂O₃", "space_group": "R-3c", "conventional_vectors_ang": {"a": [4.986, 0.0, 0.0], "b": [-2.493, 4.318, 0.0], "c": [0.0, 0.0, 13.444]}, "about": "Its lattice was relaxed beforehand in our DFT code, with r²SCAN.", "conduction_edge_at": "Γ", "valence_edge_at": "0.45 of the way from Γ to X"}, "cell": {"about": "One neutral dopant in a periodic cell with the undoped lattice, so the dopants form an ordered array, all of them substitutional, with no pairs, clusters or compensating defects. It doesn't show whether so much can be dissolved, or how much of it would be active in a real sample. In particular, one neutral dopant can't form a negative DX centre by taking another's electron.", "formula": "Ga15O24Ge", "nearest_dopants_apart_ang": 7.3, "vectors_ang": [[0.0, -5.757, -4.481], [-4.986, -2.878, 4.481], [-4.986, 2.878, -4.481]]}, "structure": {"method": "r²SCAN in VASP 6.6.1 (our patched build), on a k-mesh of 4×4×4, shifted off Γ, with our own optimiser. PBEsol first relaxed 6 starts with no symmetry in a cell of 80 atoms: the dopant on its site, with its neighbours moved out or in, with a bond broken in either of two ways, and shaken. r²SCAN then relaxed the lowest few there, each with the symmetry that it nearly had, and the best once more with no symmetry and a bond stretched. The lowest, and up to three others that might be lower at this concentration, were then relaxed in this cell. A form with less symmetry is taken only if it's lower by about 0.03 eV. In r²SCAN, a dopant whose valence differs from the replaced atom's began with a moment, and unless one is given lost it, or was lower without it. A hybrid's own relaxation, which wasn't run, might trap a carrier that this leaves free.", "site": "Ga site, beside 6 O", "point_group": "3", "keeps_the_site's_symmetry": true, "dopant's_move_ang": 0.04, "bonds_ang": ["O 1.886", "O 1.886", "O 1.886", "O 2.006", "O 2.006", "O 2.006"], "the_replaced_atom's_bonds_ang": ["O 1.927", "O 1.927", "O 1.927", "O 2.071", "O 2.071", "O 2.071"], "atoms_near_the_dopant_ang": ["Ge 0.000 0.000 0.000", "O -1.684 0.107 -0.842", "O 0.749 -1.512 -0.842", "O 0.935 1.405 -0.842", "O -0.729 -1.294 1.348", "O 1.485 0.015 1.348", "O -0.756 1.279 1.348", "Ga 0.000 0.000 2.855", "Ga 0.005 -2.907 0.551", "Ga 2.515 1.458 0.551", "Ga -2.520 1.449 0.551", "Ga -2.488 -1.449 -1.699", "Ga 2.499 -1.430 -1.699", "Ga -0.011 2.879 -1.699", "O -1.499 -2.888 -0.880", "O 3.250 0.145 -0.880", "O -1.751 2.742 -0.880", "O 1.740 -0.126 -3.111", "O -0.761 1.569 -3.111", "O -0.979 -1.444 -3.111", "Ga -2.484 -1.440 2.180", "Ga 2.489 -1.431 2.180", "Ga -0.005 2.871 2.180"]}, "lattice_strain": {"method": "r²SCAN in VASP 6.6.1 (our patched build): the doped cell's stress, less the undoped cell's and corrected for the plane waves' cutoff and the forces left on its atoms, over the host's stiffness. This is the strain that would free the cell, to first order, averaged over the dopant's orientations. It includes the free carriers' own effect. The bands below are at the undoped lattice, and the gap's further change is the undoped host's under this strain, in r²SCAN.", "known_error": "Against measured lattices, for 17 dopants in Si, Ge, diamond, GaAs, GaSb and two oxides, the median error in the strain over the dopants' density was 0.25 Å³, or 9%, with every sign right, which passed our check. In those oxides, Nb's in SrTiO₃ was 1% too large, and Sn's in In₂O₃ 37% too small. It has no layered host.", "mean_linear_strain_percent": 0.427, "by_axis_percent": {"across c": 0.452, "along c": 0.377}, "linear_strain_over_the_dopants'_density_ang3": 1.65, "gap's_further_change_eV": -0.145}, "bands": {"method": "Each method is a self-consistent run in VASP 6.6.1 (our patched build) on the structure above, with a Gaussian smearing of 0.08 eV and no spin–orbit coupling. Our own script unfolds its orbitals by projecting them on the host's Bloch states. A doped cell's band edge is where most of the weight of the host's edge state has gone, so the dopant's own states may lie in the gap beyond it. Where the dopant splits degenerate states, an edge or valley is the mean of those that fold onto one k-point of the cell. Changes are from the same cell with no dopant, and an edge's own shift is against the mean potential at the cores of the host's atoms beyond the dopant's neighbours. A share on an atom is that of the weight within all the atoms' spheres. Carriers count as free where over half of their orbital (or 35%, if that gives a whole number of them) lies on the host's few states nearest the edge, or nearly all on its nearest dozen, and the edge itself holds some. Two filled orbitals that share one such state evenly count as one. The plane waves reach 430 eV, with the PAW files Ga_d_GW, Ge_d_GW and O_GW. The undoped host's Fermi surface for that many carriers comes from fine k-meshes of its primitive cell, in the same method, at 0 K, and gives the rigid bands' values. The unfolded band's shift and slope at one pair of k-points then give the values with the dopant, and those with the same carriers in a uniform background in its place. Those points lie away from the array's Bragg planes, on HSE06's surface for the nearest of 0.5, 1, 2 or 3 carriers in the cell. An ordered array also slows an orbital just by mixing in the host's states that it folds nearby, as a random alloy wouldn't. So the slope is divided by that which the same mixture of up to 14 of the nearest would have in the rigid bands. The Fermi level and the edges keep the array's repulsion between those states, except among nearly level ones, whose mean is taken. The optical mass is ne²/ε₀ωp², with ωp unscreened, so a measured plasma edge lies lower by about √ε∞. It has no enhancement by phonons. None of these functionals has the carriers' dynamical screening, which narrows a real doped crystal's gap, and only the hybrid has part of their exchange. The array folds host states near the conduction edge onto each other, and the dopant's self-consistent potential mixes them. The scattering potential is the root-mean-square matrix element between those that first become nearly level, about 1.91 eV from the edge and 0.86 Å⁻¹ apart, times the cell's volume. Where a second band is nearly level at the same wavevector, the mean includes the element with it too, which may be zero by symmetry. In the Born approximation the rate of scattering between them goes as its square. It isn't a mobility, and says nothing of scattering between other states. It's left out where the dopant mixes them strongly with further levels.", "known_error": "The masses missed our check against measured plasma energies: for 10 pairs of host and dopant, HSE06's median error was 32%, and the meta-GGAs' 19 to 34%. In HSE06, Mo in In₂O₃ got no mass, and counts as a miss. P in Ge was within 1%, Sn in In₂O₃ about 10% too light, C in GaAs 45% too heavy, and Nb in SrTiO₃ 65% too light. Two labs' masses for Al in ZnO themselves differ by a factor of 1.8. The rise of the absorption edge, or of the Fermi level over the valence edge, missed our check: for 10 donors in oxides and GaN, HSE06's was always above the measured one, by a median of 0.24 eV, or 82%, and the meta-GGAs' by 0.23 to 0.29 eV. It had the right order in 39 of the 41 pairs of one lab's samples that differ by over 0.05 eV. The gap's narrowing by carriers missed our check: for Si in β-Ga₂O₃ and Zn in GaAs, HSE06 gave only about 12% of that inferred from measurements, and the meta-GGAs about 5%. In our tests on F in ZnO and Al in Si, a cutoff of 620 eV with finer grids moved the meta-GGAs' change of gap, Fermi level and mass by at most 1%. For Al in 54 atoms of Si, a finer k-mesh moved HSE06's by 3%, 1% and under 1%. The array's shape matters. For 147 dopants in two shapes of cell, scaled to one concentration, r²SCAN's change of gap differed by a median of 0.012 eV (28% of it), and for one in ten by over 0.04 eV, or more than its own size. Between two shapes of cell, for 120 donors and acceptors in r²SCAN, the dopant's effect on the Fermi level differed by a median of 0.006 eV (2% of its depth), and for one in ten by over 0.04 eV (9%). Its effect on the mass differed by under 4% of the mass for nine in ten.", "HSE06, a screened hybrid": {"k_mesh": "3×3×3, through Γ", "spin": "It was run without spin.", "outcome": "Each dopant gives 1 free electron to the host's conduction band, or 2.6×10²¹ cm⁻³.", "undoped_gap_eV": 4.616, "gap_change_eV": -0.407, "conduction_edge": {"shift_eV": -0.487, "weight_kept_percent": 97, "on_the_dopant_percent": 7.5}, "valence_edge": {"shift_eV": -0.08, "weight_kept_percent": 97, "on_the_dopant_percent": 0.1}, "free_electrons": {"with_the_dopant": {"fermi_level_above_the_conduction_edge_eV": 1.854, "fermi_level_above_the_valence_edge_eV": 6.063, "optical_mass_in_electron_masses": 0.49, "unscreened_plasma_energy_eV": 2.7}, "undoped_in_a_uniform_background": {"gap_change_eV": -0.249, "fermi_level_above_the_conduction_edge_eV": 1.926, "optical_mass_in_electron_masses": 0.491, "unscreened_plasma_energy_eV": 2.7}, "undoped_with_rigid_bands": {"fermi_level_above_the_conduction_edge_eV": 1.841, "optical_mass_in_electron_masses": 0.512, "optical_mass_by_axis": {"across c": 0.501, "along c": 0.538}, "unscreened_plasma_energy_eV": 2.64, "states_at_the_fermi_level_per_eV_cm3": 2.9e+21}}, "band_at_the_fermi_surface": {"slope_over_the_undoped_band's": 1.05, "with_only_the_seven_nearest_put_down_to_the_array": 0.99, "with_the_array's_own_slowing": 0.92, "weight_kept_percent": 85, "on_the_dopant_percent": 14.0, "mostly_in_its_shell": "s", "on_the_replaced_atom_when_undoped_percent": 3.2}, "scattering_potential_for_electrons_eV_ang3": 78.0}, "r²SCAN, a meta-GGA": {"k_mesh": "6×6×6, shifted off Γ", "spin": "It was run without spin.", "outcome": "Each dopant gives 1 free electron to the host's conduction band, or 2.6×10²¹ cm⁻³.", "undoped_gap_eV": 3.513, "gap_change_eV": -0.195, "conduction_edge": {"shift_eV": -0.271, "weight_kept_percent": 97, "on_the_dopant_percent": 7.0}, "valence_edge": {"shift_eV": -0.076, "weight_kept_percent": 97, "on_the_dopant_percent": 0.1}, "free_electrons": {"with_the_dopant": {"fermi_level_above_the_conduction_edge_eV": 1.743, "fermi_level_above_the_valence_edge_eV": 5.061, "optical_mass_in_electron_masses": 0.541, "unscreened_plasma_energy_eV": 2.57}, "undoped_in_a_uniform_background": {"gap_change_eV": -0.038, "fermi_level_above_the_conduction_edge_eV": 1.813, "optical_mass_in_electron_masses": 0.536, "unscreened_plasma_energy_eV": 2.58}, "undoped_with_rigid_bands": {"fermi_level_above_the_conduction_edge_eV": 1.804, "optical_mass_in_electron_masses": 0.537, "optical_mass_by_axis": {"across c": 0.525, "along c": 0.562}, "unscreened_plasma_energy_eV": 2.58, "states_at_the_fermi_level_per_eV_cm3": 3e+21}, "rigid_bands'_change_with_spin_orbit_coupling": {"fermi_level's_depth_eV": 0.0, "optical_mass_percent": 0}}, "band_at_the_fermi_surface": {"slope_over_the_undoped_band's": 0.99, "with_only_the_seven_nearest_put_down_to_the_array": 0.94, "with_the_array's_own_slowing": 0.87, "weight_kept_percent": 84, "on_the_dopant_percent": 14.0, "mostly_in_its_shell": "s", "on_the_replaced_atom_when_undoped_percent": 3.2}, "scattering_potential_for_electrons_eV_ang3": 68.0}, "TASK, a meta-GGA made for band gaps": {"k_mesh": "6×6×6, shifted off Γ", "spin": "It was run without spin.", "outcome": "Each dopant gives 1 free electron to the host's conduction band, or 2.6×10²¹ cm⁻³.", "undoped_gap_eV": 4.581, "gap_change_eV": -0.252, "conduction_edge": {"shift_eV": -0.329, "weight_kept_percent": 96, "on_the_dopant_percent": 7.9}, "valence_edge": {"shift_eV": -0.077, "weight_kept_percent": 97, "on_the_dopant_percent": 0.1}, "free_electrons": {"with_the_dopant": {"fermi_level_above_the_conduction_edge_eV": 1.637, "fermi_level_above_the_valence_edge_eV": 5.966, "optical_mass_in_electron_masses": 0.541, "unscreened_plasma_energy_eV": 2.57}, "undoped_in_a_uniform_background": {"gap_change_eV": -0.072, "fermi_level_above_the_conduction_edge_eV": 1.74, "optical_mass_in_electron_masses": 0.536, "unscreened_plasma_energy_eV": 2.58}, "undoped_with_rigid_bands": {"fermi_level_above_the_conduction_edge_eV": 1.726, "optical_mass_in_electron_masses": 0.539, "optical_mass_by_axis": {"across c": 0.526, "along c": 0.567}, "unscreened_plasma_energy_eV": 2.58, "states_at_the_fermi_level_per_eV_cm3": 3.1e+21}}, "band_at_the_fermi_surface": {"slope_over_the_undoped_band's": 1.0, "with_only_the_seven_nearest_put_down_to_the_array": 0.92, "with_the_array's_own_slowing": 0.82, "weight_kept_percent": 79, "on_the_dopant_percent": 18.0, "mostly_in_its_shell": "s", "on_the_replaced_atom_when_undoped_percent": 3.3}, "scattering_potential_for_electrons_eV_ang3": 82.0}, "LAK, a meta-GGA made for gaps and bonding": {"k_mesh": "6×6×6, shifted off Γ", "spin": "It was run without spin.", "outcome": "Each dopant gives 1 free electron to the host's conduction band, or 2.6×10²¹ cm⁻³.", "undoped_gap_eV": 3.833, "gap_change_eV": -0.192, "conduction_edge": {"shift_eV": -0.269, "weight_kept_percent": 97, "on_the_dopant_percent": 7.0}, "valence_edge": {"shift_eV": -0.077, "weight_kept_percent": 97, "on_the_dopant_percent": 0.1}, "free_electrons": {"with_the_dopant": {"fermi_level_above_the_conduction_edge_eV": 1.73, "fermi_level_above_the_valence_edge_eV": 5.37, "optical_mass_in_electron_masses": 0.535, "unscreened_plasma_energy_eV": 2.59}, "undoped_in_a_uniform_background": {"gap_change_eV": -0.03, "fermi_level_above_the_conduction_edge_eV": 1.792, "optical_mass_in_electron_masses": 0.532, "unscreened_plasma_energy_eV": 2.59}, "undoped_with_rigid_bands": {"fermi_level_above_the_conduction_edge_eV": 1.784, "optical_mass_in_electron_masses": 0.533, "optical_mass_by_axis": {"across c": 0.521, "along c": 0.558}, "unscreened_plasma_energy_eV": 2.59, "states_at_the_fermi_level_per_eV_cm3": 3e+21}}, "band_at_the_fermi_surface": {"slope_over_the_undoped_band's": 1.0, "with_only_the_seven_nearest_put_down_to_the_array": 0.95, "with_the_array's_own_slowing": 0.89, "weight_kept_percent": 86, "on_the_dopant_percent": 14.0, "mostly_in_its_shell": "s", "on_the_replaced_atom_when_undoped_percent": 3.3}, "scattering_potential_for_electrons_eV_ang3": 66.0}, "agreement": "The methods agree on the number of free carriers. At the undoped lattice the gap narrows in HSE06, r²SCAN, TASK and LAK. Against the rigid bands', the optical mass changes by no more than 8% in HSE06, r²SCAN, TASK and LAK."}, "run_times": ["PBEsol relaxation of a doped cell in VASP, 6 runs (80 atoms): 240 to 740 s each on 8 vCPUs (AMD EPYC, Intel Xeon).", "r²SCAN relaxation of a doped cell in VASP, 2 runs (80 atoms): 2,235 to 3,510 s each on 32 vCPUs (AMD EPYC, Intel Xeon).", "r²SCAN relaxation of a doped cell in VASP (40 atoms): 509 s on 16 vCPUs (Intel Xeon).", "r²SCAN bands of the doped cell in VASP (40 atoms): 638 s on 16 vCPUs (Intel Xeon).", "r²SCAN stress of the doped cell in VASP (40 atoms): 969 s on 16 vCPUs (AMD EPYC).", "r²SCAN stress of the undoped cell in VASP (40 atoms): 767 s on 16 vCPUs (AMD EPYC).", "r²SCAN bands of the undoped cell in VASP (40 atoms): 551 s on 16 vCPUs (Intel Xeon).", "r²SCAN bands of the undoped cell with carriers in a uniform background in VASP (40 atoms): 601 s on 16 vCPUs (AMD EPYC).", "TASK bands of the doped cell in VASP (40 atoms): 859 s on 16 vCPUs (AMD EPYC).", "TASK bands of the undoped cell in VASP (40 atoms): 724 s on 16 vCPUs (AMD EPYC).", "TASK bands of the undoped cell with carriers in a uniform background in VASP (40 atoms): 618 s on 16 vCPUs (AMD EPYC).", "LAK bands of the doped cell in VASP (40 atoms): 678 s on 16 vCPUs (AMD EPYC).", "LAK bands of the undoped cell in VASP (40 atoms): 763 s on 16 vCPUs (AMD EPYC).", "LAK bands of the undoped cell with carriers in a uniform background in VASP (40 atoms): 635 s on 16 vCPUs (AMD EPYC).", "HSE06 bands of the doped cell in VASP (40 atoms): 3,349 s on 32 vCPUs (AMD EPYC).", "HSE06 bands of the undoped cell in VASP (40 atoms): 5,121 s on 32 vCPUs (AMD EPYC).", "HSE06 bands of the undoped cell with carriers in a uniform background in VASP (40 atoms): 4,682 s on 32 vCPUs (AMD EPYC)."]}